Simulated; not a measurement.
{"formula": "MnIn2F5", "space_group": "Pbcn", "property": "orbital make-up of the electronic states", "method": {"name": "r²SCAN+U (U = 1.7 eV on Mn), with Löwdin's projections of the states", "program": "our DFT code", "known_error": "In our tests on eleven compounds of Cr to Ni, VASP's U, which acts on other orbitals than our DFT code's, gave the d states 1 to 9 points more of the valence edge, in one made the lowest empty state another band's, and moved the d states' centre up by up to 0.4 eV and the anion's p down by up to 0.6 in the five where those were compared, while another choice of orbitals often changes a share by 10 to 60% of itself."}, "notes": ["Our DFT code projects the states on free atoms' orbitals, made orthogonal by Löwdin's method, and our own script averages over energy, so counts and shares are approximate.", "A shell's centre is the mean energy of the middle 80% of its filled states, over all its element's atoms, and its marks are the means around their 10% and 90% points. Its count includes its share of the bonds, so a formally empty shell has one too.", "What a shell has below the lowest energy that is counted, as in the 2s bands of N, O and F, is left out, so its count can be short.", "Energies are from the Fermi level, and states are counted down to −12 eV, or −17 for In 5s. A shell may have gaps between its marks, so its centre is a mean and needn't be a level. Weight in a distant band can pull a mark far out, and the centre too.", "The U lowers the filled states of the shell that it acts on and raises the empty ones, so these figures depend on its size.", "Densities of states are of both spins, and are converged to about 5%, except beside narrow peaks and in dips. Those at the Fermi level are averaged over about 0.1 eV, so beside a steep edge they take in its tail.", "The rest of the states lies in shells that aren't named, such as most elements' outer s, or in no orbital, as between the atoms. Most metals' empty p shells aren't projected on, so their neighbours' counts and shares take in part of that weight.", "These states are calculated without spin–orbit coupling, which would split In 5p.", "The remaining notes are on the crystal's structure and ground state.", "r²SCAN+U can choose the wrong magnetic order, or give one to a crystal that really has none."], "caution": "The crystal's structure or ground state is in some doubt; see the notes after the results.", "structure": {"cell": {"a": 8.068, "b": 11.446, "c": 5.906}, "sites": [["Mn", "4c", 0, 0.0625, 0.25], ["In", "8d", 0.112, 0.3478, 0.5504], ["F", "4c", 0, 0.4327, 0.25], ["F", "8d", 0.1448, 0.0576, 0.9462], ["F", "8d", 0.1687, 0.1983, 0.3249]], "relaxed_in": "r²SCAN+U (U = 1.7 eV on Mn)", "starting_structure": "a calculated one from the Alexandria database"}, "values": {"filled_shells": {"Mn 3d": {"electrons_per_atom": 5.1, "centre_eV": -4.2, "lower_mark_eV": -7.4, "upper_mark_eV": -2.7}, "In 5s": {"electrons_per_atom": 1.2, "centre_eV": -4.08, "lower_mark_eV": -8.6, "upper_mark_eV": -0.2}, "In 5p": {"electrons_per_atom": 0.7, "centre_eV": -5.34, "lower_mark_eV": -7.7, "upper_mark_eV": -2.1}, "F 2p": {"electrons_per_atom": 5.6, "centre_eV": -6.52, "lower_mark_eV": -7.9, "upper_mark_eV": -5.1}}, "states_at_the_fermi_level_per_eV_per_atom": 0.21, "mean_states_per_eV_per_atom_in_ranges_from_the_fermi_level": {"−1.5 to 0 eV": 0.083, "−0.3 to 0 eV": 0.24, "0 to 0.3 eV": 0.2, "0 to 1.5 eV": 0.083}, "shares_at_the_fermi_level_percent": {"In 5s": 67, "F 2p": 16, "In 5p": 9, "Mn 3d": 1, "the rest": 7}, "states_at_the_fermi_level_per_eV_per_atom_of_its_element": {"Mn 3d": 0.015, "In 5s": 0.55, "In 5p": 0.076, "F 2p": 0.053}}, "ground_state": {"method": "r²SCAN+U", "program": "our DFT code", "energy_above_hull_meV_per_atom": 130, "magnetic_order": "antiferromagnetic", "kind_of_order_is_decided_in_this_method": false}, "notes_on_the_results": {"notes": ["Within 1.5 eV of the Fermi level the density of states, per eV and atom and averaged over about 0.1 eV, is highest (0.39) at −0.30 eV. It stays above half of that from −0.42 to −0.12 eV. Unaveraged, it is under 0.002, as in a gap or a very light band, from about −2.38 to −0.48 eV.", "The remaining notes are on the crystal's structure and ground state.", "The magnetic order is undecided, since the lowest states are too close to rank with confidence.", "The electrons with a U may settle in several states, and this is the lowest that a search found in this cell.", "The ground state's Fermi level lies about 0.4 eV above a gap of about 2.0 eV, with 8 electrons between them for every 64 atoms, and about 1.0 eV below a gap of about 0.4 eV, with 8 holes between them for every 64 atoms.", "The crystal comes out as a metal with its U, which suits insulators: a U favours moments, and an order of charges or orbitals that would open a gap can be missed."]}, "run_times": {"this_property": ["Our DFT code, r²SCAN+U single point with density of states (64 atoms, 48 k-points, 294-point k-mesh for the density of states, spin-polarised): 75 min on 16 vCPUs (Intel Xeon)."]}}